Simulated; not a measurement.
{"formula": "Rb2PbSnSb2", "space_group": "P3m1", "property": "band gap", "method": {"name": "HSE06, without phonons or spin–orbit coupling, but for the values that name the coupling", "program": "dft", "known_error": "In our tests on 56 compounds of Tl, Pb or Bi, HSE06 without spin–orbit coupling missed the measured gap by 0.5 eV on average, and was usually too wide."}, "notes": ["HSE06's band edges were sought on its k-mesh, at points where the ground state's bands lie at or near their edges, and where its own levels pointed to a narrower gap. So a place that symmetry doesn't fix is usually taken from those bands, and is only rough.", "The change that spin–orbit coupling makes to the gap is from HSE06 made self-consistent with it.", "The gap with the coupling is the one to compare with measurement.", "In our tests on 16 gaps under 4 eV, HSE06 with the coupling was 0.2 eV narrower than measured on average, and it can be 1 eV narrower in an ionic crystal.", "Coordinates of k are in the reciprocal axes of the conventional cell.", "The remaining notes are on the crystal's structure and ground state.", "The ground state's two gaps alone don't show whether spin–orbit coupling has inverted the bands."], "caution": "Some of these results are doubtful; see the notes after them.", "structure": {"cell": {"a": 4.487, "c": 13.391}, "sites": [["Rb", "1a", 0, 0, 0], ["Rb", "1b", "1/3", "2/3", 0.4993], ["Pb", "1c", "2/3", "1/3", 0.7028], ["Sn", "1c", "2/3", "1/3", 0.2067], ["Sb", "1a", 0, 0, 0.3102], ["Sb", "1b", "1/3", "2/3", 0.8119]], "relaxed_in": "r²SCAN+rVV10", "starting_structure": "a calculated one from the Open Quantum Materials Database"}, "values": {"band_gap_eV": 0.55, "gap_type": "indirect", "valence_top_at": "near k = (0.06, 0.01, 0)", "conduction_bottom_at": "Γ", "least_direct_gap_eV": 0.67, "least_direct_gap_at": "near k = (0.03, 0, 0)", "band_gap_with_spin_orbit_eV": 0.31, "least_direct_gap_with_spin_orbit_eV": 0.35}, "ground_state": {"method": "r²SCAN+rVV10", "program": "dft", "energy_above_hull_meV_per_atom": 5, "band_gap_eV": 0.44, "band_gap_with_spin_orbit_eV": 0.24, "magnetic_order": "none"}, "notes_on_the_results": {"notes": ["At their nearest, the two edges' k-points lie 0.10 Å⁻¹ apart.", "In so narrow a gap the coupling may have inverted the bands, which this calculation doesn't check."]}, "run_times": {"this_property": ["HSE06 single point with band energies, 2 runs (6 atoms): 27 s (72 k-points, bands at 3 k-points) and 43 s (54 k-points, bands at 4 k-points) on 16 vCPUs.", "HSE06+SOC single point with band energies, 4 runs (6 atoms, 54 k-points): from 5.0 min (bands at 3 k-points) to 11 min (bands at 21 k-points) on 16 vCPUs, summing to 30 min.", "Together these used 8.3 vCPU-hours."]}}